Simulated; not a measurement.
{"formula": "Y2Rh3PdGa4", "space_group": "P-4m2", "property": "electric field gradients and quadrupole couplings", "method": {"name": "r²SCAN", "program": "our DFT code", "known_error": "In our tests on 74 crystals, 83 quadrupole couplings of various elements lay typically 10% from the measured ones, and within 25% four times in five, though small ones can be far off."}, "notes": ["The gradients are for atoms at rest. Vzz is the tensor's principal value of largest size. A coupling is the size of eQVzz/h, for the isotope's tabulated quadrupole moment Q (Stone, IAEA, INDC(NDS)-0833, 2021). A site's number counts its element's sites in the structure's order.", "The gradient at Pd is what is left of large parts that cancel. In our repeats of gradients over 0.3 × 10²¹ V/m² that passed our other checks, our DFT code's and VASP's sizes differed by over a quarter at 3 of 36 sites of Pd and 12 of 55 of Pt."], "caution": "Some of these results are doubtful; see the notes after them.", "values": {"sites": {"Y": {"Vzz_1e21_V_per_m2": 2.87, "asymmetry": 0.29}, "Rh1": {"Vzz_1e21_V_per_m2": 4.33, "asymmetry": 0.0}, "Rh2": {"Vzz_1e21_V_per_m2": -2.06, "asymmetry": 0.1}, "Pd": {"Vzz_1e21_V_per_m2": 7.81, "asymmetry": 0.0, "isotope": "105Pd", "quadrupole_coupling_size_MHz": 125, "highest_NQR_line_MHz": 37.4}, "Ga1": {"Vzz_1e21_V_per_m2": -2.27, "asymmetry": 0.0, "Vzz_axis": "along c", "isotope": "69Ga", "quadrupole_coupling_size_MHz": 9.38, "highest_NQR_line_MHz": 4.69}, "Ga2": {"Vzz_1e21_V_per_m2": -2.49, "asymmetry": 0.0, "Vzz_axis": "along c", "isotope": "69Ga", "quadrupole_coupling_size_MHz": 10.3, "highest_NQR_line_MHz": 5.14}, "Ga3": {"Vzz_1e21_V_per_m2": -4.62, "asymmetry": 0.59, "Vzz_axis": "along c (towards a neighbouring Rh)", "isotope": "69Ga", "quadrupole_coupling_size_MHz": 19.1, "highest_NQR_line_MHz": 10.1}}}, "structure": {"cell": {"a": 4.169, "c": 10.241}, "sites": [["Y", "2g", 0, 0.5, 0.2493], ["Rh", "1a", 0, 0, 0], ["Rh", "2g", 0, 0.5, 0.6322], ["Pd", "1b", 0.5, 0.5, 0], ["Ga", "1c", 0.5, 0.5, 0.5], ["Ga", "1d", 0, 0, 0.5], ["Ga", "2g", 0, 0.5, 0.8691]], "relaxed_in": "r²SCAN", "starting_structure": "a calculated one from the Alexandria database"}, "ground_state": {"method": "r²SCAN", "program": "our DFT code", "energy_above_hull_meV_per_atom": 23, "magnetic_order": "none"}, "notes_on_the_results": {"notes": ["By Löwdin's projections, Ga1's p orbital along the axis of Vzz holds 0.81 electrons, and the two across it 0.70 each on average; Ga2's p orbital along the axis of Vzz holds 0.81 electrons, and the two across it 0.69 each on average; Ga3's p orbital along the axis of Vzz holds 0.83 electrons, and the two across it 0.79 each on average. These counts move charge from anions to cations, so they compare only between sites with like neighbours, and to about 0.03 electron. In our tests an imbalance of under 0.2 electron followed the gradient poorly.", "At Y, Rh1, Rh2 and Pd, a coarser mesh of k-points may change the gradient by up to a quarter, or by 0.04 × 10²¹ V/m² where it is small."]}, "run_times": {"this_property": ["Our DFT code, r²SCAN single point with electric field gradients (10 atoms, 2,250 k-points): 29 s on 16 vCPUs (AMD EPYC).", "Our DFT code, r²SCAN single point with electric field gradients (10 atoms, 1,024 k-points): 49 s on 4 vCPUs (AMD EPYC).", "Our DFT code, r²SCAN single point (10 atoms, 486 k-points): 48 s on 4 vCPUs (AMD EPYC).", "Together these used 14 vCPU-minutes."]}}